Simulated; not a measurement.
{"formula": "Y3Ni8Zn", "space_group": "R3m", "property": "plasma frequency and Fermi velocity", "method": {"name": "r²SCAN", "program": "The DFT code and BoltzTraP2 26.3.1", "known_error": "In our tests on 28 metals, its plasma frequencies missed the measured ones by 13% in the median and were mostly too high, most of all in the magnets Fe and FeSn, at 1.7 and 2.6 times the measured."}, "notes": ["BoltzTraP2 interpolated the bands from 132 irreducible k-points. The sums over the Fermi surface are at 300 K, without spin–orbit coupling. The plasma frequency is Drude's, unscreened. All electrons are taken to have one mean free path λ, which isn't calculated. Correlations that make electrons heavier are left out."], "structure": {"cell": {"a": 4.94, "c": 24.292}, "sites": [["Y", "3a", 0, 0, 0], ["Y", "3a", 0, 0, 0.1291], ["Y", "3a", 0, 0, 0.5157], ["Ni", "3a", 0, 0, 0.318], ["Ni", "3a", 0, 0, 0.8185], ["Ni", "9b", 0.1681, 0.8319, 0.4006], ["Ni", "9b", 0.1686, 0.8314, 0.903], ["Zn", "3a", 0, 0, 0.6374]], "relaxed_in": "r²SCAN", "starting_structure": "a calculated one from the Alexandria database"}, "values": {"plasma_frequency_eV": 2.8, "rms_fermi_velocity_1e5_m_per_s": 2.64, "resistivity_times_mean_free_path_1e-16_ohm_m2": 17.3, "lowest_plasma_frequency_eV": 2.68, "highest_plasma_frequency_eV": 2.85, "resistivity_times_mean_free_path_along_best_axis_1e-16_ohm_m2": 16.9, "resistivity_times_mean_free_path_along_worst_axis_1e-16_ohm_m2": 18.1}, "ground_state": {"method": "r²SCAN", "program": "dft", "energy_above_hull_meV_per_atom": 22, "magnetic_order": "none"}, "notes_on_the_results": {"notes": ["The plasma frequency is 2.85 eV in the ab plane and 2.68 along c, with a root mean square of 2.80. On their own k-mesh, these sums have 0.61 states per eV and atom at the Fermi level.", "The resistivity times λ is 16.9 × 10⁻¹⁶ Ω m² in the ab plane and 18.1 along c, with a harmonic mean of 17.3."]}, "run_times": {"this_property": ["r²SCAN single point with band energies (12 atoms, 256 k-points, bands at 58 k-points): 33 s on 4 vCPUs (AMD EPYC).", "r²SCAN single point with band energies, 2 runs (12 atoms, 256 k-points): 15 s (bands at 132 k-points) and 30 s (bands at 320 k-points) on 16 vCPUs (AMD EPYC).", "BoltzTraP2, band interpolation and Boltzmann transport, 2 runs (12 atoms, 11 bands): 4 s (58 irreducible k-points) and 5 s (132 irreducible k-points) on 4 vCPUs (AMD EPYC).", "Together these used 15 vCPU-minutes."]}}